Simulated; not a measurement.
{"formula": "LaCe2RhPd2Pb3", "space_group": "Amm2", "property": "relaxed structure and formation energy", "method": {"name": "r²SCAN", "program": "dft", "known_error": "On alloys and other crystals with few anions or none in our tests, it missed measured formation enthalpies by 0.05 eV per atom and volumes by 1.5% on average. Its competing phases and elements may have used any of our builds. Put on one zero, their energies agreed within 0.13 meV per atom in nine of ten, but about one magnetic run in fifty ended in another state."}, "notes": ["A learned potential took the relaxation's first steps, and DFT finished it. No distortion of lower symmetry was looked for, except any that an order of spins or orbitals brings, so the crystal may be unstable against one.", "The hull is built from a list of measured and predicted phases of these elements, in the same method. Most of those were relaxed by a learned potential and then loosely by DFT, which in a few left the potential's cell as it was.", "In our tests the cohesive energies of 22 transition metals missed by 0.4 eV per atom on average, and a compound carries its elements' errors in proportion.", "Without spin–orbit coupling, which lowers free atoms of Tl, Pb, Bi and Po, the cohesive energy is too high.", "The states at the Fermi level are averaged over about 0.1 eV.", "A label such as Pb1 counts that element's sites, in the structure's order.", "Our list of phases has no other structure of this formula, so none was compared.", "r²SCAN leaves the 4f electron of trivalent Ce at the Fermi level, which can make an insulator a metal. A partly filled 4f shell has several states in r²SCAN, and a calculation can end in one that is up to 0.1 eV per atom above the lowest.", "r²SCAN can give a metal moments that are too large, or that the real one lacks, and can choose the wrong order.", "The moment on Ce is the spin alone, without the orbital moment, which opposes the spin and is usually larger."], "caution": "Some of these results are doubtful; see the notes after them.", "values": {"formation_energy_eV_per_atom": -0.803, "energy_above_hull_meV_per_atom": 0, "cohesive_energy_eV_per_atom": 4.58, "band_gap_eV": 0.0, "states_at_fermi_level_per_eV_per_atom": 0.53, "unenhanced_sommerfeld_coefficient_mJ_per_K2_per_mol_of_atoms": 1.25, "density_g_per_cm3": 10.34, "volume_Å3_per_atom": 24.21, "magnetic_order": "antiferromagnetic", "kind_of_order_is_decided_in_this_method": false, "net_moment_μB_per_formula_unit": 0.0, "dimensions_of_bonding": 3, "is_polar": true, "nearest_neighbours_Å": {"Rh–Pb": 2.85, "Pd–Pb": 2.92, "Ce–Pd": 3.14, "La–Pd": 3.15}, "neighbours": {"La": "4 Pd at 3.15 Å, 1 Rh at 3.20 Å and 6 Pb (2 at 3.36 and 4 at 3.48 Å)", "Ce": "4 Pd at 3.14 Å, 1 Rh at 3.15 Å and 6 Pb (2 at 3.36 and 4 at 3.46 Å)", "Rh": "6 Pb (2 at 2.85 and 4 at 2.87 Å), 2 Ce at 3.15 Å and 1 La at 3.20 Å", "Pd": "3 Pb (1 at 2.92, 1 at 2.96 and 1 at 2.97 Å), 4 Ce at 3.14 Å and 2 La at 3.15 Å", "Pb1": "2 Rh at 2.85 Å, 2 Pd at 2.96 Å, 2 La at 3.36 Å, 2 Pb at 3.40 Å and 4 Ce at 3.46 Å", "Pb2": "2 Rh at 2.87 Å, 2 Pd at 2.92 and 2.97 Å, 4 Ce (2 at 3.36 and 2 at 3.46 Å), 2 Pb at 3.40 and 3.41 Å and 2 La at 3.48 Å"}, "lowest_mixture_of_other_formulas": [{"formula": "CePdPb", "space_group": "P-62m", "share_of_atoms": 0.444, "formation_energy_eV_per_atom": -0.791, "structure_is_by_analogy": true}, {"formula": "La3RhPd2Pb3", "space_group": "P-62m", "share_of_atoms": 0.333, "formation_energy_eV_per_atom": -0.844, "structure_is_from": "OQMD"}, {"formula": "CeRhPb", "space_group": "P-62m", "share_of_atoms": 0.222, "formation_energy_eV_per_atom": -0.741, "structure_is_from": "the Materials Project"}], "energy_above_that_mixture_meV_per_atom": -5}, "structure": {"cell": {"a": 4.167, "b": 13.44, "c": 7.781}, "sites": [["La", "2a", 0, 0, 0], ["Ce", "4d", 0, 0.2037, 0.3885], ["Rh", "2a", 0, 0, 0.5883], ["Pd", "4e", 0.5, 0.1679, 0.0925], ["Pb", "2b", 0.5, 0, 0.3393], ["Pb", "4e", 0.5, 0.1269, 0.7175]], "relaxed_in": "r²SCAN", "before_relaxation": {"source": "a calculated one from the Open Quantum Materials Database", "space_group": "Amm2", "cell": {"a": 4.111, "b": 13.731, "c": 7.924}, "sites": [["La", "2a", 0, 0, 0], ["Ce", "4d", 0, 0.2036, 0.3888], ["Rh", "2a", 0, 0, 0.5948], ["Pd", "4e", 0.5, 0.165, 0.0913], ["Pb", "2b", 0.5, 0, 0.3406], ["Pb", "4e", 0.5, 0.1275, 0.7186]]}}, "notes_on_the_results": {"notes": ["The formation energy is relative to double hcp La, fcc Ce, fcc Rh, fcc Pd (ferromagnetic in r²SCAN, unlike the real metal; the moments lower that metal by about 10 meV per Pd atom) and fcc Pb.", "The magnetic order is undecided, since the lowest states are too close to rank with confidence.", "Its bands and formation energy have no values with spin–orbit coupling, since the further runs for that didn't find the crystal's magnetic state again. Those runs have no gap, with the coupling or without it."]}, "run_times": {"relaxation_and_ground_state": ["The learned potential PET-MAD, first guess at the structure, which DFT may not use (9 atoms): 9 s on 4 vCPUs (AMD EPYC).", "r²SCAN single point, 4 runs (9 atoms, spin-polarised): from 1.7 min (144 k-points, light settings) to 5.0 min (54 k-points) on 4 vCPUs (AMD EPYC), summing to 13 min.", "r²SCAN single point, 14 runs (spin-polarised): from 47 s (18 atoms, 72 k-points, light settings) to 20 min (18 atoms, 96 k-points, light settings) on 16 vCPUs, summing to 65 min.", "r²SCAN relaxation, with its SCF unconverged (9 atoms, 180 k-points, spin-polarised): 2.6 min on 16 vCPUs (AMD EPYC).", "r²SCAN relaxation, 3 runs (spin-polarised): from 3.5 min (9 atoms, 384 k-points, 5 steps) to 14 min (9 atoms, 180 k-points, 7 steps) on 16 vCPUs, summing to 28 min.", "r²SCAN single point (9 atoms, 144 k-points, light settings): 10 s on 4 vCPUs (AMD EPYC).", "r²SCAN single point (36 atoms, 72 k-points, spin-polarised, light settings): 4.0 min on 16 vCPUs (Intel Xeon).", "r²SCAN single point with band energies, 2 runs (18 atoms, 192 k-points, bands at 109 k-points, spin-polarised): 3.6 to 4.4 min each on 16 vCPUs (AMD EPYC).", "r²SCAN single point with density of states (18 atoms, 48 k-points, 384-point k-mesh for the density of states, spin-polarised): 3.3 min on 16 vCPUs (Intel Xeon).", "r²SCAN+SOC single point with density of states (18 atoms, 48 k-points, 384-point k-mesh for the density of states): 65 min on 16 vCPUs (Intel Xeon).", "Together these used 48 vCPU-hours."]}}